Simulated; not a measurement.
{"formula": "Mg3Sb2", "space_group": "P-3m1", "property": "point defect", "of": {"defect": "C on Sb's site"}, "method": {"name": "HSE06 supercell at one k-point, with the atoms held where r²SCAN+rVV10 left them after a search in PBEsol, and corrected for its size", "program": "VASP 6.6.1, with our DFT code for the band gap and the permittivities, and pydefect 0.10.1 for the correction", "known_error": "Only two deep acceptors' levels were checked, which were 0.06 and 0.13 eV deeper than measured."}, "notes": ["Charges from +1 to −1 were calculated, in a supercell of 50 atoms whose images lie 10.7 Å apart. There, at one mean-value k-point, away from Γ, VASP relaxed ten defect structures with PBEsol, and then, with r²SCAN+rVV10, the best at each charge that the defect held. A relaxation stops, often at its first step in the second functional, once it is predicted to gain under 4 meV more in the first or 8 meV in the second, and that gain is counted. One that runs out of steps may have up to 50 meV left. The size correction (after Kumagai and Oba) uses a static permittivity of 25 to 27 by axis.", "Only the nearest neighbours are listed, so longer bonds may be left out.", "A shallow level's depth isn't the hybrid's own, since the model takes its mass and permittivity from the study in r²SCAN.", "The remaining notes are on the crystal's structure and ground state.", "A real form can lie above another if it is made at high pressure or temperature. DFT can also misrank two forms, as r²SCAN puts rutile above anatase, and hcp Co above bcc.", "Without spin–orbit coupling, a narrow gap in r²SCAN+rVV10 of a compound of Sb, Te, Hg or Tl can be too wide as well as too narrow.", "With spin–orbit coupling a gap in r²SCAN+rVV10 is usually too narrow, so it needn't be nearer the real one than the gap without."], "caution": "Some of these results are doubtful; see the notes after them.", "structure": {"cell": {"a": 4.554, "c": 7.216}, "sites": [["Mg", "1a", 0, 0, 0], ["Mg", "2d", "1/3", "2/3", 0.3666], ["Sb", "2d", "1/3", "2/3", 0.7721]], "relaxed_in": "r²SCAN+rVV10", "starting_structure": "a measured one from the Crystallography Open Database"}, "values": {"host_band_gap_eV": 0.62, "stable_charges": [0, -1], "transition_levels": [{"charges": "0/-1", "above_valence_band_eV": 0.0, "below_conduction_band_eV": 0.62, "kind": "shallow acceptor"}]}, "ground_state": {"method": "r²SCAN+rVV10", "program": "our DFT code", "energy_above_hull_meV_per_atom": 7, "magnetic_order": "none"}, "notes_on_the_results": {"notes": ["VASP then ran HSE06 on two of the defect's structures and on the perfect cell, with the atoms held. Those are the states that were stable in r²SCAN or might become so, and the hybrid hasn't tested any other charge. The valence-band top is the perfect cell's highest level, moved by r²SCAN's step from its k-point to the true top, and the gap of 0.6 eV is HSE06's by our DFT code. These values leave out spin–orbit coupling, which narrows the ground state's gap by 0.12 eV.", "As the Fermi level rises through the gap, the defect's charge goes from 0 to −1. (0/−1) is shallow: no deeper state of its hole was found, and a hydrogen-like model with a calculated band mass of 0.26 free-electron masses binds it by under 0.01 eV. No positive state was found to be stable in the gap.", "Counting from the valence-band top, the study from r²SCAN+rVV10's energies, in the same gap, has (0/−1) shallow, under 0.01 eV from the valence-band top by a hydrogen-like model.", "At a charge of −1, it has 5 Mg at 2.13 to 2.18 Å, where Sb had 7 Mg at 2.81 to 3.10 Å (of which 2 Mg are now 3.92 to 3.98 Å away), and lies 0.6 Å off the site, and one Mg atom has moved 2.0 Å towards the defect's site.", "In HSE06 some of the charge is in a band at a charge of 0, so that state is left out.", "These further numbers aren't settled. A state at a charge of 0 isn't counted, since some of the charge is in a band. If it is counted, then by HSE06's own states, at 0 and −1, (0/−1) lies 0.18 eV inside the valence band. The energy of so spread a hole depends on the cell. At its one k-point, the perfect crystal's highest filled level lies 0.25 eV below the valence-band top, and the hole gains up to 0.10 eV by exchange with itself.", "The remaining notes are on the crystal's structure and ground state.", "The crystal lies 7 meV per atom above another structure of this formula, one from the Materials Project in space group Ia-3."]}, "run_times": {"this_property": ["Our DFT code, r²SCAN single point, 2 runs (5 atoms): 3 s (100 k-points) and 4 s (320 k-points) on 4 vCPUs (AMD EPYC).", "Our DFT code, r²SCAN single point with band energies, 4 runs (5 atoms): from 4 s (240 k-points, bands at 12 k-points) to 7 s (240 k-points, bands at 118 k-points) on 4 vCPUs (AMD EPYC), summing to 23 s.", "Our DFT code, HSE06 single point with band energies (5 atoms, 144 k-points, bands at 2 k-points): 33 s on 16 vCPUs (AMD EPYC).", "Our DFT code, r²SCAN DFPT Γ-point phonons, permittivity and Born charges with their ground state (5 atoms, 144 k-points, 1,152-point k-mesh for the density and further k-points of its own for the field's response): 46 s on 16 vCPUs (AMD EPYC).", "pydefect, finite-size charge corrections, 9 runs: 2 to 4 s each on 4 vCPUs (AMD EPYC), summing to 26 s.", "Its runs, timed or not, include those on the perfect crystal, and the semilocal search for the defect's structures."]}}